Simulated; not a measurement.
{"series": "The Ca–Cu system: Hall coefficients", "what_changes": "the structure, and the share of Cu where the formulas differ", "about": "These values are gathered from the members' own records, and the series may have further members that aren't given here. A pair of members is compared in the methods that have both. The methods disagree on it if two put it in opposite orders, each by more than any stated margin, and it's otherwise too close to tell if one is within that margin. Signs are counted likewise. A percentage is null where the mean size is within the margin. Agreement between methods doesn't show that they're right.", "quantities": [{"quantity": "the mean weak-field Hall coefficient at 295 K, for equal mean free paths, in 1e-10 m³/C", "methods_and_checks": ["Plane-wave PAW DFT, on perfect crystals at zero pressure, some of which may really be disordered, or stable only at another pressure or temperature. The main method is r²SCAN. Every method takes the main one's 0 K lattice. The transport is semiclassical, and the scattering isn't calculated: all states are assumed to have equal paths. The mean is a third of the Hall tensor's trace, and is negative for electrons. Our Hall coefficients missed their lab check, which was fixed beforehand for equal paths. In 15 nonmagnetic compounds at room temperature, two of them silicides and none an aluminide, the main method's differed from the measured ones by a median 59%, with one sign wrong, and 5 of 14 elements' signs were wrong too. For equal times the compounds' differed by 57%, with no sign wrong. With the phonons' own scattering they differed by 39%, with no sign wrong, in the 14 that gave a value. Most of the measurements are of films or were read off figures, and three doubtful ones were left out. Other studies of three of our worst misses, which we looked for only afterwards, differ from those used by up to tenfold and lie nearer to ours, so these figures may overstate our errors up to twofold."], "members": [{"member": "Ca2Cu (Pnma)", "note": "Dispersion may matter to its structure, and was left out, so any weakly bound layers or chains may lie too far apart. In HSE06 the program warned of a possible lower state, with a gap or unpaired spins, though true metals can get that warning too. None was searched for. In r²SCAN its bands' parts of the mean Hall coefficient for equal paths nearly cancel, so unequal scattering could change even its sign.", "r²SCAN": 0.867, "PBEsol": 1.28, "LAK": 0.625, "HSE06": 1.02}, {"member": "CaCu (P2_1/m)", "note": "In HSE06 the program warned of a possible lower state, with a gap or unpaired spins, though true metals can get that warning too. None was searched for. In r²SCAN its ρλ differs 2.3-fold between directions, so a polycrystal's Hall coefficient can lie far from this mean.", "r²SCAN": -3.85, "PBEsol": -3.3, "LAK": -3.74, "HSE06": -3.74}, {"member": "CaCu5 (P6/mmm)", "r²SCAN": -1.47, "PBEsol": -1.29, "LAK": -1.4, "HSE06": -1.55}], "agreement": {"margin": 0.05, "all methods": {"on_each_member's_sign": {"agree": 3, "disagree": 0}, "on_each_pair's_order": {"agree": 3, "disagree": 0}}, "PBEsol against r²SCAN": {"on_each_member's_sign": {"agree": 3, "disagree": 0}, "on_each_pair's_order": {"agree": 3, "disagree": 0}, "mean_difference": 0.381, "mean_absolute_difference_as_percent_of_the_mean_size": 18.5, "mean_absolute_difference_in_changes_between_members_as_percent_of_their_mean_size": 7.8}, "LAK against r²SCAN": {"on_each_member's_sign": {"agree": 3, "disagree": 0}, "on_each_pair's_order": {"agree": 3, "disagree": 0}, "mean_difference": -0.0207, "mean_absolute_difference_as_percent_of_the_mean_size": 6.8, "mean_absolute_difference_in_changes_between_members_as_percent_of_their_mean_size": 7.5}, "HSE06 against r²SCAN": {"on_each_member's_sign": {"agree": 3, "disagree": 0}, "on_each_pair's_order": {"agree": 3, "disagree": 0}, "mean_difference": 0.061, "mean_absolute_difference_as_percent_of_the_mean_size": 5.5, "mean_absolute_difference_in_changes_between_members_as_percent_of_their_mean_size": 4.9}}}, {"quantity": "the mean weak-field Hall coefficient at 295 K, for equal relaxation times, in 1e-10 m³/C", "methods_and_checks": ["Plane-wave PAW DFT, on perfect crystals at zero pressure, some of which may really be disordered, or stable only at another pressure or temperature. The main method is r²SCAN. Every method takes the main one's 0 K lattice. The transport is semiclassical, and the scattering isn't calculated: all states are assumed to have equal times. The mean is a third of the Hall tensor's trace, and is negative for electrons. Our Hall coefficients missed their lab check, which was fixed beforehand for equal paths. In 15 nonmagnetic compounds at room temperature, two of them silicides and none an aluminide, the main method's differed from the measured ones by a median 59%, with one sign wrong, and 5 of 14 elements' signs were wrong too. For equal times the compounds' differed by 57%, with no sign wrong. With the phonons' own scattering they differed by 39%, with no sign wrong, in the 14 that gave a value. Most of the measurements are of films or were read off figures, and three doubtful ones were left out. Other studies of three of our worst misses, which we looked for only afterwards, differ from those used by up to tenfold and lie nearer to ours, so these figures may overstate our errors up to twofold."], "members": [{"member": "Ca2Cu (Pnma)", "note": "Dispersion may matter to its structure, and was left out, so any weakly bound layers or chains may lie too far apart. In HSE06 the program warned of a possible lower state, with a gap or unpaired spins, though true metals can get that warning too. None was searched for. In r²SCAN its bands' parts of the mean Hall coefficient for equal paths nearly cancel, so unequal scattering could change even its sign.", "r²SCAN": 0.233, "PBEsol": 1.74, "LAK": -0.61, "HSE06": -0.393}, {"member": "CaCu (P2_1/m)", "note": "In HSE06 the program warned of a possible lower state, with a gap or unpaired spins, though true metals can get that warning too. None was searched for. In r²SCAN its ρλ differs 2.3-fold between directions, so a polycrystal's Hall coefficient can lie far from this mean.", "r²SCAN": -2.85, "PBEsol": -2.15, "LAK": -2.69, "HSE06": -2.66}, {"member": "CaCu5 (P6/mmm)", "r²SCAN": -1.04, "PBEsol": -0.778, "LAK": -0.926, "HSE06": -1.24}], "agreement": {"margin": 0.05, "all methods": {"on_each_member's_sign": {"agree": 2, "disagree": 1}, "on_each_pair's_order": {"agree": 3, "disagree": 0}}, "PBEsol against r²SCAN": {"on_each_member's_sign": {"agree": 3, "disagree": 0}, "on_each_pair's_order": {"agree": 3, "disagree": 0}, "mean_difference": 0.823, "mean_absolute_difference_as_percent_of_the_mean_size": 59.9, "mean_absolute_difference_in_changes_between_members_as_percent_of_their_mean_size": 40.4}, "LAK against r²SCAN": {"on_each_member's_sign": {"agree": 2, "disagree": 1}, "on_each_pair's_order": {"agree": 3, "disagree": 0}, "mean_difference": -0.19, "mean_absolute_difference_as_percent_of_the_mean_size": 27.1, "mean_absolute_difference_in_changes_between_members_as_percent_of_their_mean_size": 32.5}, "HSE06 against r²SCAN": {"on_each_member's_sign": {"agree": 2, "disagree": 1}, "on_each_pair's_order": {"agree": 3, "disagree": 0}, "mean_difference": -0.212, "mean_absolute_difference_as_percent_of_the_mean_size": 24.6, "mean_absolute_difference_in_changes_between_members_as_percent_of_their_mean_size": 26.5}}}, {"quantity": "the transverse magnetoresistance at 295 K, in 10 T and for a path of 10 nm, in %", "methods_and_checks": ["Plane-wave PAW DFT, on perfect crystals at zero pressure, some of which may really be disordered, or stable only at another pressure or temperature. The main method is r²SCAN. Every method takes the main one's 0 K lattice. The transport is semiclassical, and the scattering isn't calculated: all states are assumed to have equal paths. It's a mean over three axes at right angles, and has no lab check."], "members": [{"member": "Ca2Cu (Pnma)", "note": "Dispersion may matter to its structure, and was left out, so any weakly bound layers or chains may lie too far apart. In HSE06 the program warned of a possible lower state, with a gap or unpaired spins, though true metals can get that warning too. None was searched for.", "r²SCAN": 4.7, "PBEsol": 4.2, "LAK": 4.8, "HSE06": 4.9}, {"member": "CaCu (P2_1/m)", "note": "In HSE06 the program warned of a possible lower state, with a gap or unpaired spins, though true metals can get that warning too. None was searched for.", "r²SCAN": 5.0, "PBEsol": 5.0, "LAK": 5.3, "HSE06": 5.7}, {"member": "CaCu5 (P6/mmm)", "r²SCAN": 3.0, "PBEsol": 3.1, "LAK": 3.1, "HSE06": 3.0}], "agreement": {"margin": 0.01, "all methods": {"on_each_member's_sign": {"agree": 3, "disagree": 0}, "on_each_pair's_order": {"agree": 3, "disagree": 0}}, "PBEsol against r²SCAN": {"on_each_member's_sign": {"agree": 3, "disagree": 0}, "on_each_pair's_order": {"agree": 3, "disagree": 0}, "mean_difference": -0.133, "mean_absolute_difference_as_percent_of_the_mean_size": 4.7, "mean_absolute_difference_in_changes_between_members_as_percent_of_their_mean_size": 30.0}, "LAK against r²SCAN": {"on_each_member's_sign": {"agree": 3, "disagree": 0}, "on_each_pair's_order": {"agree": 3, "disagree": 0}, "mean_difference": 0.167, "mean_absolute_difference_as_percent_of_the_mean_size": 3.9, "mean_absolute_difference_in_changes_between_members_as_percent_of_their_mean_size": 10.0}, "HSE06 against r²SCAN": {"on_each_member's_sign": {"agree": 3, "disagree": 0}, "on_each_pair's_order": {"agree": 3, "disagree": 0}, "mean_difference": 0.3, "mean_absolute_difference_as_percent_of_the_mean_size": 7.1, "mean_absolute_difference_in_changes_between_members_as_percent_of_their_mean_size": 35.0}}}]}